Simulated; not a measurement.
{"formula": "C8H11ClOPtS", "space_group": "P-1", "property": "electric field gradients and quadrupole couplings", "method": {"name": "r²SCAN+rVV10", "program": "dft", "known_error": "In our tests on 74 crystals, 83 quadrupole couplings of various elements lay typically 10% from the measured ones, and within 25% four times in five, though small ones can be far off."}, "notes": ["The gradients are for atoms at rest. Vzz is the tensor's principal value of largest size. A coupling is the size of eQVzz/h, for the isotope's tabulated quadrupole moment Q (Stone, IAEA, INDC(NDS)-0833, 2021). A site's number counts its element's sites in the structure's order.", "Spin–orbit coupling is left out, which can move the gradients at and beside Pt. In our tests it moved some heavy elements' by next to nothing, and Bi's in Bi₂Se₃ by over half.", "Our tests had no ²H. Where water or a CH₃, NH₃ or NH₄ group turns, a measured coupling is an average, and can be far smaller.", "The remaining notes are on the crystal's structure and ground state.", "In a crystal of molecules, the gap in r²SCAN+rVV10 was typically 35 to 45% narrower than by G₀W₀ in our tests.", "With spin–orbit coupling a gap in r²SCAN+rVV10 is usually too narrow, so it needn't be nearer the real one than the gap without."], "structure": {"cell": {"a": 5.805, "b": 7.867, "c": 11.275, "alpha": 100.22, "beta": 103.57, "gamma": 93.79}, "sites": [["Pt", "2i", 0.115, 0.4407, 0.3654], ["H", "2i", -0.0168, 0.5556, 0.1151], ["H", "2i", 0.1319, 0.0403, 0.4067], ["H", "2i", 0.1694, 0.2127, 0.7019], ["H", "2i", 0.1981, 0.7254, 0.0012], ["H", "2i", 0.254, 0.9275, 0.2866], ["H", "2i", 0.2844, 0.2862, 0.0915], ["H", "2i", 0.3316, 0.066, 0.1053], ["H", "2i", 0.4264, 0.1113, 0.3988], ["H", "2i", 0.3769, 0.1576, 0.9063], ["H", "2i", 0.3809, 0.3813, 0.5875], ["H", "2i", 0.5145, 0.2459, 0.2164], ["C", "2i", 0.1696, 0.6048, 0.1554], ["C", "2i", 0.2486, 0.0526, 0.3452], ["C", "2i", 0.2872, 0.5737, 0.2715], ["C", "2i", 0.2903, 0.7, 0.0908], ["C", "2i", 0.338, 0.1989, 0.1553], ["C", "2i", 0.3548, 0.2634, 0.7424], ["C", "2i", 0.4715, 0.2344, 0.8583], ["C", "2i", 0.4744, 0.3589, 0.6777], ["O", "2i", 0.1029, 0.8939, 0.8371], ["S", "2i", 0.1252, 0.1935, 0.2455], ["Cl", "2i", 0.1251, 0.6991, 0.5136]], "relaxed_in": "r²SCAN+rVV10", "starting_structure": "a measured one from the Crystallography Open Database"}, "values": {"sites": {"Pt": {"Vzz_1e21_V_per_m2": null}, "H1": {"Vzz_1e21_V_per_m2": 2.85, "asymmetry": 0.06, "isotope": "2H", "quadrupole_coupling_size_MHz": 0.197, "highest_NQR_line_MHz": 0.151}, "H2": {"Vzz_1e21_V_per_m2": 2.79, "asymmetry": 0.04, "isotope": "2H", "quadrupole_coupling_size_MHz": 0.193, "highest_NQR_line_MHz": 0.146}, "H3": {"Vzz_1e21_V_per_m2": 2.9, "asymmetry": 0.05, "isotope": "2H", "quadrupole_coupling_size_MHz": 0.201, "highest_NQR_line_MHz": 0.153}, "H4": {"Vzz_1e21_V_per_m2": 2.81, "asymmetry": 0.06, "isotope": "2H", "quadrupole_coupling_size_MHz": 0.194, "highest_NQR_line_MHz": 0.149}, "H5": {"Vzz_1e21_V_per_m2": 2.71, "asymmetry": 0.04, "isotope": "2H", "quadrupole_coupling_size_MHz": 0.187, "highest_NQR_line_MHz": 0.142}, "H6": {"Vzz_1e21_V_per_m2": 2.79, "asymmetry": 0.04, "isotope": "2H", "quadrupole_coupling_size_MHz": 0.193, "highest_NQR_line_MHz": 0.147}, "H7": {"Vzz_1e21_V_per_m2": 2.75, "asymmetry": 0.05, "isotope": "2H", "quadrupole_coupling_size_MHz": 0.19, "highest_NQR_line_MHz": 0.145}, "H8": {"Vzz_1e21_V_per_m2": 2.73, "asymmetry": 0.04, "isotope": "2H", "quadrupole_coupling_size_MHz": 0.188, "highest_NQR_line_MHz": 0.143}, "H9": {"Vzz_1e21_V_per_m2": 2.89, "asymmetry": 0.05, "isotope": "2H", "quadrupole_coupling_size_MHz": 0.2, "highest_NQR_line_MHz": 0.152}, "H10": {"Vzz_1e21_V_per_m2": 2.83, "asymmetry": 0.06, "isotope": "2H", "quadrupole_coupling_size_MHz": 0.195, "highest_NQR_line_MHz": 0.149}, "H11": {"Vzz_1e21_V_per_m2": 2.74, "asymmetry": 0.04, "isotope": "2H", "quadrupole_coupling_size_MHz": 0.189, "highest_NQR_line_MHz": 0.144}, "C1": {"Vzz_1e21_V_per_m2": 2.53, "asymmetry": 0.06}, "C2": {"Vzz_1e21_V_per_m2": 2.51, "asymmetry": 0.09}, "C3": {"Vzz_1e21_V_per_m2": 2.75, "asymmetry": 0.67}, "C4": {"Vzz_1e21_V_per_m2": 3.07, "asymmetry": 0.1}, "C5": {"Vzz_1e21_V_per_m2": 2.53, "asymmetry": 0.03}, "C6": {"Vzz_1e21_V_per_m2": 3.16, "asymmetry": 0.13}, "C7": {"Vzz_1e21_V_per_m2": 2.9, "asymmetry": 0.07}, "C8": {"Vzz_1e21_V_per_m2": 2.79, "asymmetry": 0.01}, "O": {"Vzz_1e21_V_per_m2": 14.9, "asymmetry": 0.08, "isotope": "17O", "quadrupole_coupling_size_MHz": 9.21, "highest_NQR_line_MHz": 2.76}, "S": {"Vzz_1e21_V_per_m2": -7.7, "asymmetry": 0.56, "isotope": "33S", "quadrupole_coupling_size_MHz": 12.9, "highest_NQR_line_MHz": 6.8}, "Cl": {"Vzz_1e21_V_per_m2": -12.6, "asymmetry": 0.7, "Vzz_axis": "at 88° to its shortest bond (to Pt)", "isotope": "35Cl", "quadrupole_coupling_size_MHz": 24.9, "highest_NQR_line_MHz": 13.4}}}, "ground_state": {"method": "r²SCAN+rVV10", "program": "dft", "energy_above_hull_meV_per_atom": 206, "magnetic_order": "none"}, "notes_on_the_results": {"notes": ["In 10²¹ V/m², Vzz comes out as −9.62 (asymmetry 0.76) at Pt. That isn't given as a value, since it's what is left of large parts that cancel, on which our codes have disagreed.", "By Löwdin's projections, Cl's p orbital along the axis of Vzz holds 1.96 electrons, and the two across it 1.76 each on average. These counts move charge from anions to cations, so they compare only between sites with like neighbours, and to about 0.03 electron. In our tests an imbalance of under 0.2 electron followed the gradient poorly.", "The remaining notes are on the crystal's structure and ground state.", "Its volume ends 6% smaller than in the measured structure from which it began. The calculation leaves out thermal and zero-point expansion."]}, "run_times": {"this_property": ["r²SCAN+rVV10 single point with electric field gradients (46 atoms, 84 k-points): 41 s on 16 vCPUs (Intel Xeon).", "r²SCAN+rVV10 single point (46 atoms, 84 k-points): 47 s on 16 vCPUs (Intel Xeon).", "Together these used 23 vCPU-minutes."]}}